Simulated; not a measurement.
{"formula": "Bi", "space_group": "R-3m", "property": "relaxed structure and ground state", "method": {"name": "r²SCAN", "program": "VASP 6.6.1", "in_general": "The crystal is relaxed with density functional theory in VASP, a plane-wave PAW code, using r²SCAN, a meta-GGA functional, with spin. DFT starts from a learned potential's guess (PET-MAD or PET-OMat) where that lies near the starting structure, and from the starting structure too where the guess goes far. A few collinear magnetic orders are tried wherever a moment survives, and the relaxation keeps the starting symmetry unless such an order lowers it. All this is at 0 K, for perfectly ordered crystals, without zero-point energy, spin–orbit coupling, a Hubbard U or long-range dispersion forces. VASP gives the energies, forces and stresses, and our own optimiser moves the atoms and the cell, with the stress corrected for the finite cutoff."}, "values": {"volume_Å3_per_atom": 36.75, "density_g_per_cm3": 9.44, "formation_energy_eV_per_atom": -0.001, "cohesive_energy_eV_per_atom": 2.27, "band_gap_eV": 0.0, "magnetic_order": "none"}, "structure": {"cell": {"a": 4.532, "c": 12.395}, "sites": [["Bi", "6c", 0, 0, 0.2315]], "relaxed_in": "r²SCAN", "starting_structure": "a measured one from the Crystallography Open Database", "before_relaxation": {"space_group": "R-3m", "cell": {"a": 4.546, "c": 11.862}, "sites": [["Bi", "6c", 0, 0, 0.2339]]}}, "measured": ["Measured at 298 K: a = 4.546 Å and c = 11.862 Å (Schiferl and Barrett, Journal of Applied Crystallography, 1969; COD 9009658). The relaxed volume is 3.9% larger. In the measured cell, the relaxed fractional coordinates put every atom within 0.03 Å of its measured place."], "notes_on_the_results": {"notes": ["Relaxed Bi: space group R-3m, 2 atoms in the primitive cell, 36.75 Å³ per atom, 9.44 g/cm³", "Neighbours: Bi has 6 Bi (3 at 3.07 and 3 at 3.64 Å) [octahedron, uneven bonds, angles 77 to 95°].", "The strongest bonds, judged by their lengths, form layers, and the shortest contact between those is Bi–Bi at 3.64 Å.", "Formation energy: −0.001 eV per atom, from rhombohedral Bi (space group R-3m).", "Magnetism: no moments survive from a start with parallel spins.", "Band gap (r²SCAN): none, as the valence and conduction bands overlap, by at least 0.28 eV. The density of states at the Fermi level, averaged over about 0.1 eV, is 0.08 per eV per atom."]}, "run_times": {"this_calculation": ["VASP, r²SCAN single point, 2 runs (2 atoms): 30 s (4×4×4 k-mesh, spin-polarised, light settings) and 46 s (784 k-points) on 4 vCPUs (AMD EPYC).", "The learned potential PET-OMat, finite-difference Hessian to precondition DFT's relaxation, 2 runs (2 atoms): 11 to 15 s each on 4 vCPUs (AMD EPYC).", "VASP, r²SCAN relaxation (2 atoms, 5×5×5 k-mesh, 5 steps): 2.0 min on 4 vCPUs (AMD EPYC).", "VASP, r²SCAN relaxation (2 atoms, 12×12×12 k-mesh, 4 steps): 3.7 min on 16 vCPUs (AMD EPYC).", "VASP, r²SCAN single point with band energies (2 atoms, 9×9×9 k-mesh, bands at 819 k-points): 11 min on 4 vCPUs (AMD EPYC).", "Together these used 2.0 vCPU-hours."]}}